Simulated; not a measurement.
{"formula": "NaCuMgS2", "space_group": "P2/c", "property": "band gap", "method": {"name": "HSE06, without phonons or spin–orbit coupling, but for the values that name the coupling", "program": "dft", "known_error": "In our tests on 80 compounds of Cu or Ag, HSE06 missed the measured gap by 0.35 eV on average, and was usually too narrow."}, "notes": ["HSE06's band edges were sought on its k-mesh, at points where the ground state's bands lie at or near their edges, and where its own levels pointed to a narrower gap. So a place that symmetry doesn't fix is usually taken from those bands, and is only rough.", "Coordinates of k are in the reciprocal axes of the conventional cell."], "structure": {"cell": {"a": 6.426, "b": 5.074, "c": 6.603, "beta": 100.19}, "sites": [["Na", "2e", 0, 0.3412, 0.25], ["Cu", "2b", 0.5, 0.5, 0], ["Mg", "2f", 0.5, 0.994, 0.25], ["S", "4g", 0.2574, 0.2102, 0.9607]], "relaxed_in": "r²SCAN", "starting_structure": "a calculated one from the Alexandria database"}, "values": {"band_gap_eV": 3.58, "gap_type": "indirect", "valence_top_at": "zone-boundary point k = (0, 0.5, 0)", "conduction_bottom_at": "near k = (0, 0.06, 0)", "least_direct_gap_eV": 3.77, "least_direct_gap_at": "near k = (0, 0.05, 0.02)", "band_gap_with_spin_orbit_eV": 3.58}, "ground_state": {"method": "r²SCAN", "program": "dft", "energy_above_hull_meV_per_atom": 73, "band_gap_eV": 2.76, "magnetic_order": "none"}, "notes_on_the_results": {"notes": ["Spin–orbit coupling doesn't change the gap in r²SCAN on this structure, and so is taken not to change HSE06's."]}, "run_times": {"this_property": ["HSE06 single point with band energies (10 atoms, 54 k-points, bands at 8 k-points): 17 s on 16 vCPUs (Intel Xeon).", "r²SCAN+SOC single point with band energies (10 atoms, 48 k-points, with a search for the band edges over many further k-points): 14 s on 16 vCPUs (Intel Xeon).", "Together these used 8.3 vCPU-minutes.", "Of these, the runs added for a study of the band edges with spin–orbit coupling (methods run: r²SCAN+SOC) used 3.7 vCPU-minutes.", "A calculation may also rest on runs that weren't added for it."]}}